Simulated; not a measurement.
{"formula": "YPd4CuGa2", "space_group": "R-3m", "property": "Bader charges", "method": {"name": "r²SCAN, with Bader's analysis of the density", "program": "our DFT code", "known_error": "In our tests on over 100 crystals, our DFT code's and VASP's mean charges of an element differed by 0.01 e in the median, and by about 0.3 e at most, in perchlorates, where our DFT code's match a calculation with all the electrons."}, "notes": ["Sites are numbered by element in the order of the structure's list, and are given only where an element's atoms differ by 0.05 e or more.", "A Bader charge is not an oxidation state: in a salt it's usually smaller, and in an alloy it also counts how the atoms share the space.", "Our own script averages the atoms' charges, and gives any maximum of the density on a bond between two like atoms of a non-metal or metalloid to those atoms.", "Electrons between the atoms, as in an electride, count as an atom's unless the density has a maximum there."], "values": {"mean_charges_e": {"Y": 1.79, "Pd": -0.72, "Cu": 0.24, "Ga": 0.42}, "charges_of_unlike_sites_e": {"Pd1": -0.48, "Pd2": -0.95}, "mean_basin_volumes_Å3": {"Y": 14.9, "Pd": 19.1, "Cu": 11.0, "Ga": 13.8}}, "structure": {"cell": {"a": 4.302, "c": 24.279}, "sites": [["Y", "3a", 0, 0, 0], ["Pd", "6c", 0, 0, 0.1291], ["Pd", "6c", 0, 0, 0.3983], ["Cu", "3b", 0, 0, 0.5], ["Ga", "6c", 0, 0, 0.24]], "relaxed_in": "r²SCAN", "starting_structure": "a calculated one from the Alexandria database"}, "ground_state": {"method": "r²SCAN", "program": "our DFT code", "energy_above_hull_meV_per_atom": 82, "magnetic_order": "none"}, "run_times": {"this_property": ["Our DFT code, r²SCAN single point with Bader charges (8 atoms, 722 k-points): 27 s on 4 vCPUs (AMD EPYC)."]}}